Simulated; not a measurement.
{"formula": "Cs2AmO2F4", "space_group": "C2/m", "property": "magnetic ground state among collinear orders", "method": {"name": "r²SCAN", "program": "dft", "known_error": "On compounds of Ce, Yb and the actinides in our tests, it told rightly whether a magnet has a net moment or is an antiferromagnet in 29 of 41, and gave moments to 30 of 43 that have no magnetic order."}, "notes": ["The moments are spins alone, and a site's is that within a sphere whose radius is about 0.4 of its atom's shortest bond.", "The values with spin–orbit coupling rest on a further run, with no atom moved and the spins started along c. All the others leave it out.", "Nearly all the compounds of Am from which the hull is built are copies of like elements' compounds, so a missing competing phase is likelier than usual.", "A partly filled 5f shell has several states in r²SCAN, and a calculation can end in one that is up to 0.1 eV per atom above the lowest, with another gap and another ranking of the magnetic orders. In our tests against measurement, r²SCAN bound trivalent americium too weakly, by about 0.8 eV for each Am atom, and tetravalent by 0.4. So it can make americium divalent where it really isn't.", "The moments on americium are the spins alone, without the orbital moment, which opposes the spin and is usually as large or larger. The real moments on americium, and their order, may be quite different, or they may vanish.", "r²SCAN puts the filled 5f levels of americium too high and the empty ones too low, so the real gap may be much wider than r²SCAN's, as it was by 1.5 to 2 eV in our tests of three dioxides.", "With spin–orbit coupling a gap in r²SCAN is usually too narrow, so it needn't be nearer the real one than the gap without."], "caution": "Some of these results are doubtful; see the notes after them.", "structure": {"cell": {"a": 10.924, "b": 6.766, "c": 4.903, "beta": 90.5}, "sites": [["Cs", "4i", 0.3423, 0, 0.7034], ["Am", "2a", 0, 0, 0], ["O", "4i", 0.1214, 0, 0.2369], ["F", "8j", 0.0912, 0.2465, 0.7884]], "relaxed_in": "r²SCAN", "starting_structure": "a guess, made by putting other elements into another crystal's structure, with its cell estimated from like compounds, by learned potentials and a fit to DFT's volumes"}, "values": {"magnetic_order": "ferromagnetic", "kind_of_order_is_decided_in_this_method": false, "net_moment_μB_per_formula_unit": 3.0, "magnetisation_T": 0.19, "site_moments_μB": {"Am": 2.6, "O": -0.17}, "with_spin_orbit": {"sizes_of_spin_moments_μB": {"Am": 2.45, "O": 0.15}, "net_spin_moment_μB_per_formula_unit": 2.87}, "without_it_on_the_same_k_points": {"sizes_of_spin_moments_μB": {"Am": 2.6, "O": 0.17}, "net_spin_moment_μB_per_formula_unit": 3.0}, "list_of_orders": [{"order": "spins opposed in none of the Am–Am pairs at 4.90 Å, half at 6.42 Å and none at 6.77 Å", "energy_meV_per_magnetic_atom": 0.0}, {"order": "spins opposed in none of the Am–Am pairs at 4.90 Å, 1/4 at 6.42 Å and half at 6.77 Å", "energy_meV_per_magnetic_atom": 0.0}, {"order": "spins opposed in none of the Am–Am pairs at 4.90 Å, all at 6.42 Å and none at 6.77 Å", "energy_meV_per_magnetic_atom": 0.0}, {"order": "parallel spins", "energy_meV_per_magnetic_atom": 0}, {"order": "spins opposed in all of the Am–Am pairs at 4.90 Å, all at 6.42 Å and none at 6.77 Å", "energy_meV_per_magnetic_atom": 0.1}]}, "ground_state": {"method": "r²SCAN", "program": "dft", "energy_above_hull_meV_per_atom": 0}, "notes_on_the_results": {"notes": ["By their coarse meshes of k-points, the list's energies can be several meV off.", "The lowest orders that were compared lie within 1 meV per magnetic atom of each other, so in this method the crystal would order only below about 10 K, if at all, unless other pairs of spins couple more strongly.", "The magnetic order is undecided, since the lowest states are too close to rank with confidence. One of them has opposed spins and no net moment, and the values are for another.", "This is the lowest state found from ten collinear starts. The list's distances and energies, per Am, are from rougher runs with fewer k-points, on the structure relaxed from parallel spins. With the full k-points, and relaxed only where that promised a gain, the best other state lies within 0.1 meV per Am of it. In the rougher runs, an opposed order at +0.2 meV per Am has a gap in r²SCAN that is 0.08 eV wider than parallel spins'. The list leaves out further states, from 0.0 up."]}}